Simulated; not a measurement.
{"material": "Hf0.5Zr0.5O2 with Al on 6.25% of the cation sites, Ce on 3.12% of the cation sites and compensating vacancies on 1.56% of the O sites, stress-free", "series": ["Hf0.5Zr0.5O2 with 2 Al on cation sites, 1 X on cation sites and 1 anion vacancy, in a cell of 32 formula units, stress-free: the element X changes", "Fluorite oxides with 2 Al on cation sites, 1 Ce on cation sites and 1 anion vacancy, in a cell of 32 formula units, stress-free: the host changes", "Hf0.5Zr0.5O2 with 2 X on cation sites, 1 Ce on cation sites and 1 anion vacancy, in a cell of 32 formula units, stress-free: the element X changes", "Hf0.5Zr0.5O2 with 2n Al on cation sites, n Ce on cation sites and n anion vacancies, in a cell of 32 formula units, stress-free: the number n changes"], "method": "Plane-wave PAW DFT in our DFT code, with static nuclei, in a neutral periodic cell of 32 formula units, Zr15Hf14Al2CeO63. Structures were searched with the learned potential PET-MAD, which also proposed the steps, and relaxed on r²SCAN+rVV10's forces at the k-point (¼, ¼, ¼). Values in r²SCAN, PBEsol and LDA are each relaxed again in that functional, on its own lattice, and HSE06's are single points on the r²SCAN+rVV10 structures. Energies, gaps and charges are taken on four k-points that include Γ, after a search for lower electronic states, which also tries spin in the main method, and in the others if the gap is narrow. A gap is between the last filled and the first empty level there, a defect's included. The smooth cutoff is centred at 570 eV, or 510 eV in HSE06. The cell's edges are free and its angles held, but for the monoclinic phase's own. The polar phase's long axis is a, its polar and spacer layers alternate along b, and its polar axis is c. Space groups are those of the pure oxides. Each phase was tested for a plateau by relaxing its atoms further, towards 0.001 eV/Å, and then its cell if they moved, and any fall of over 0.5 meV per formula unit was kept. The cations are in one fixed quasi-random arrangement. Coordinations are Hoppe's effective ones, with their weighted bond lengths. PET-MAD tried each compensating vacancy or guest anion on each site in turn, separately in each stress-free phase. The search for the tetragonal phase leans against forms in which Hf and Zr lose their eighth bond, and of two searches for a sevenfold phase, one that keeps it whole is preferred to one that half collapses. Two cells' levels are lined up by the mean electrostatic potential at their O atoms. There is no vibrational, surface or interface energy.", "known_errors": ["The checks against measurements give mean differences, for r²SCAN+rVV10 unless another method is named. Our marks were set beforehand. A value's is in brackets, and changes between compositions or stresses have to be within 50% of their size, with 80% going the right way.", "The polar phase's lattice constants, against measured ones of HfO2 with Ce, Y or Zr and of ZrO2: 0.6% off on 16 values (mark 1%). This met our marks.", "The HSE06 gap, against a film of Hf0.5Zr0.5O2: 6% too high on 1 value (mark 10%). This met our marks.", "The tetragonal phase's energy over the monoclinic's at 0 K, against the heats of that change in hot HfO2 and ZrO2: 28% too high on 2 values (mark 30%); the change is 98% off. This missed our marks.", "Whether the dopants with which one lab found a high remanent polarisation (Y, La, Sr, Ba, Nd, Sm and Er) favour polar over monoclinic HfO2, at 6.25%, more than those with a low one (Al, Ga, In, Mg, Co and Ni): 42 of 42 pairs go the right way. This met our marks. The order within either group wasn't tested.", "Which way HfO2's phases move with more Y, Sr, Ba, Mg or Ce, against experiment: 5 of 6 go the right way. This met our marks. The wrong one is Mg's.", "Other dopants weren't checked, nor the effects of vacancies or strain.", "VASP's r²SCAN+rVV10 differs by 6% on 23 energies (of 36 meV per formula unit on average).", "In undoped crystals, on 33 energies (of 47 meV per formula unit on average), the differences from the RPA are 6% for r²SCAN+rVV10, 33% for r²SCAN, 13% for PBEsol, 35% for LDA and 50% for HSE06.", "A doped cell's stress-free phases are searched twice, the second time harder. So a lower form may remain.", "Another quasi-random arrangement of the dopants changed 84 energies between phases by 24% on average, and 28 meV per formula unit at most."], "doubts": ["Some of these results are doubtful; see the notes after them."], "energy_over_the_polar_phase_meV_per_formula_unit": {"monoclinic (P2₁/c)": {"r²SCAN+rVV10": -28.3, "r²SCAN": -43.8, "PBEsol": -46.3, "LDA": -34.5, "HSE06": -58.1, "methods_agree_on_the_sign": "yes"}, "antipolar orthorhombic (Pbca)": {"r²SCAN+rVV10": -9.2, "r²SCAN": -4.3, "PBEsol": -6.9, "LDA": -9.3, "HSE06": -1.2, "methods_agree_on_the_sign": "too close to tell"}, "tetragonal (P4₂/nmc)": {"r²SCAN+rVV10": -16.7, "r²SCAN": -18.6, "PBEsol": -14.8, "LDA": -20.8, "HSE06": -24.1, "methods_agree_on_the_sign": "yes"}}, "lowest_of_these": {"r²SCAN+rVV10": "monoclinic", "r²SCAN": "monoclinic", "PBEsol": "monoclinic", "LDA": "monoclinic", "HSE06": "monoclinic"}, "r²SCAN+rVV10_over_the_polar_phase_in_two_other_quasi_random_arrangements_searched_once_meV_per_formula_unit": [{"monoclinic": -27.3, "antipolar": -8.8, "tetragonal": -13.6}, {"monoclinic": -18.1, "antipolar": 1.1, "tetragonal": 1.1}], "changes": {"from": "Hf0.5Zr0.5O2, stress-free", "the monoclinic (P2₁/c) phase's energy over the polar phase's, in meV per formula unit": {"r²SCAN+rVV10": 10.6, "r²SCAN": 11.9, "PBEsol": 10.1, "LDA": 9.7, "HSE06": 7.5, "methods_agree_on_the_sign": "yes"}, "the antipolar orthorhombic (Pbca) phase's energy over the polar phase's, in meV per formula unit": {"r²SCAN+rVV10": 7.6, "r²SCAN": 8.7, "PBEsol": 7.1, "LDA": 6.6, "HSE06": 9.3, "methods_agree_on_the_sign": "yes"}, "the tetragonal (P4₂/nmc) phase's energy over the polar phase's, in meV per formula unit": {"r²SCAN+rVV10": -70.6, "r²SCAN": -75.0, "PBEsol": -65.3, "LDA": -60.0, "HSE06": -78.3, "methods_agree_on_the_sign": "yes"}, "the polar phase's gap, in eV": {"r²SCAN+rVV10": -2.6, "r²SCAN": -2.62, "PBEsol": -2.28, "LDA": -2.28, "HSE06": -2.24, "methods_agree_on_the_sign": "yes"}, "the polar phase's last filled and first empty levels, in eV": {"HSE06": [0.09, -2.15]}}, "phases": {"polar orthorhombic (Pca2₁)": {"search": "PET-MAD relaxed 91 starts, of which 91 kept this phase, and r²SCAN+rVV10 refined 18.", "r²SCAN+rVV10": {"a_b_c_A": [5.248, 5.033, 5.05], "volume_per_cation_site_A3": 33.34, "by_element": {"Al": {"coordination": 5.7, "bond_A": 1.957, "bader_charge_e": 2.6}, "Hf": {"coordination": 6.5, "bond_A": 2.12, "bader_charge_e": 2.72}, "Zr": {"coordination": 6.6, "bond_A": 2.14, "bader_charge_e": 2.69}, "Ce": {"coordination": 5.8, "bond_A": 2.24, "bader_charge_e": 2.37}, "O": {"coordination": 3.3, "bond_A": 2.119, "bader_charge_e": -1.36}}, "mean_anion_shifts_from_fluorite_A": {"tetragonal_along_a": 0.365, "polar_along_c": 0.252, "antipolar_along_c": 0.286}, "rms_shift_from_the_pure_phase_A": 0.14}, "r²SCAN": {"a_b_c_A": [5.266, 5.044, 5.065]}, "PBEsol": {"a_b_c_A": [5.24, 5.029, 5.044]}, "LDA": {"a_b_c_A": [5.191, 4.991, 5.003]}, "gap_eV": {"r²SCAN+rVV10": 1.98, "r²SCAN": 1.96, "PBEsol": 1.75, "LDA": 1.77, "HSE06": 3.48}, "lowest_sites_found": [{"what": "anion vacancy", "bonded_sites": ["Al", "Ce", "Hf", "Hf"], "nearest_dopant_A": 2.1}]}, "monoclinic (P2₁/c)": {"search": "PET-MAD relaxed 91 starts, of which 91 kept this phase, and r²SCAN+rVV10 refined 16.", "r²SCAN+rVV10": {"a_b_c_A": [5.27, 5.114, 5.178], "angles_deg": [90.0, 90.0, 99.0], "volume_per_cation_site_A3": 34.46, "by_element": {"Al": {"coordination": 5.3, "bond_A": 1.934, "bader_charge_e": 2.59}, "Hf": {"coordination": 6.6, "bond_A": 2.124, "bader_charge_e": 2.72}, "Zr": {"coordination": 6.6, "bond_A": 2.135, "bader_charge_e": 2.68}, "Ce": {"coordination": 6.6, "bond_A": 2.25, "bader_charge_e": 2.4}, "O": {"coordination": 3.3, "bond_A": 2.118, "bader_charge_e": -1.36}}}, "r²SCAN": {"a_b_c_A": [5.299, 5.135, 5.18], "angles_deg": [90.0, 90.0, 99.2]}, "PBEsol": {"a_b_c_A": [5.273, 5.114, 5.17], "angles_deg": [90.0, 90.0, 99.4]}, "LDA": {"a_b_c_A": [5.225, 5.072, 5.132], "angles_deg": [90.0, 90.0, 99.4]}, "gap_eV": {"r²SCAN+rVV10": 2.3, "r²SCAN": 2.3, "PBEsol": 2.06, "LDA": 2.09, "HSE06": 3.91}, "last_filled_and_first_empty_levels'_shifts_from_the_polar_phase_eV": {"HSE06": [-0.03, 0.4]}, "lowest_sites_found": [{"what": "anion vacancy", "bonded_sites": ["Al", "Hf", "Zr"], "nearest_dopant_A": 2.0}]}, "antipolar orthorhombic (Pbca)": {"search": "PET-MAD relaxed 91 starts, of which 91 kept this phase, and r²SCAN+rVV10 refined 15.", "r²SCAN+rVV10": {"a_b_c_A": [5.218, 5.012, 5.052], "volume_per_cation_site_A3": 33.03, "by_element": {"Al": {"coordination": 5.7, "bond_A": 1.973, "bader_charge_e": 2.6}, "Hf": {"coordination": 6.7, "bond_A": 2.125, "bader_charge_e": 2.72}, "Zr": {"coordination": 6.7, "bond_A": 2.142, "bader_charge_e": 2.69}, "Ce": {"coordination": 5.8, "bond_A": 2.236, "bader_charge_e": 2.37}, "O": {"coordination": 3.4, "bond_A": 2.122, "bader_charge_e": -1.36}}}, "r²SCAN": {"a_b_c_A": [5.228, 5.027, 5.067]}, "PBEsol": {"a_b_c_A": [5.211, 5.008, 5.046]}, "LDA": {"a_b_c_A": [5.17, 4.968, 5.003]}, "gap_eV": {"r²SCAN+rVV10": 2.2, "r²SCAN": 2.18, "PBEsol": 1.95, "LDA": 1.98, "HSE06": 3.74}, "last_filled_and_first_empty_levels'_shifts_from_the_polar_phase_eV": {"HSE06": [-0.09, 0.17]}, "lowest_sites_found": [{"what": "anion vacancy", "bonded_sites": ["Al", "Ce", "Hf", "Hf"], "nearest_dopant_A": 2.2}]}, "tetragonal (P4₂/nmc)": {"search": "PET-MAD relaxed 91 starts, of which 91 kept this phase, and r²SCAN+rVV10 refined 18.", "r²SCAN+rVV10": {"a_b_c_A": [5.202, 5.083, 5.067], "volume_per_cation_site_A3": 33.49, "by_element": {"Al": {"coordination": 4.0, "bond_A": 1.795, "bader_charge_e": 2.58}, "Hf": {"coordination": 6.5, "bond_A": 2.127, "bader_charge_e": 2.73}, "Zr": {"coordination": 6.5, "bond_A": 2.143, "bader_charge_e": 2.69}, "Ce": {"coordination": 7.3, "bond_A": 2.301, "bader_charge_e": 2.42}, "O": {"coordination": 3.1, "bond_A": 2.109, "bader_charge_e": -1.37}}, "rms_shift_from_the_pure_phase_A": 0.28, "share_of_Hf_and_Zr_with_eight_bonds_of_those_that_vacancies_allow": 0.55}, "r²SCAN": {"a_b_c_A": [5.225, 5.094, 5.077]}, "PBEsol": {"a_b_c_A": [5.186, 5.077, 5.06]}, "LDA": {"a_b_c_A": [5.13, 5.039, 5.021]}, "gap_eV": {"r²SCAN+rVV10": 2.43, "r²SCAN": 2.4, "PBEsol": 2.15, "LDA": 2.21, "HSE06": 3.98}, "last_filled_and_first_empty_levels'_shifts_from_the_polar_phase_eV": {"HSE06": [-0.11, 0.39]}, "lowest_sites_found": [{"what": "anion vacancy", "bonded_sites": ["Al", "Hf", "Zr", "Zr"], "nearest_dopant_A": 2.1}]}, "non-polar orthorhombic (Pbcn)": {"search": "PET-MAD relaxed 123 starts, of which 109 kept this phase, and r²SCAN+rVV10 refined 13.", "not_found": "In r²SCAN+rVV10 it relaxed to a structure nearer to the polar phase. It ended 0.16 Å rms from the pure polar phase, with 0 atoms over 0.7 Å from its sites, and 15% of the way to the Pbcn phase. That end lies at +2.4 meV per formula unit from the polar phase."}}, "r²SCAN+rVV10_structure_of_the_polar_phase": {"cell_A": [[10.496, 0.0, 0.0], [0.0, 10.066, 0.0], [0.0, 0.0, 10.1]], "fractional_positions": {"Al": "0.0310 0.9954 0.0187; 0.5279 0.4952 0.5070", "Hf": "0.0159 0.0158 0.4940; 0.9787 0.2374 0.7531; 0.0076 0.5069 0.5074; 0.9849 0.7412 0.2517; 0.2686 0.2408 0.5005; 0.2513 0.7591 0.5213; 0.4880 0.2419 0.2487; 0.4827 0.2443 0.7467; 0.5178 0.5091 0.9940; 0.4925 0.7503 0.2442; 0.7304 0.0131 0.7483; 0.7633 0.2427 0.9964; 0.7656 0.2419 0.4955; 0.7704 0.7489 0.0007", "Zr": "0.9828 0.2357 0.2393; 0.0142 0.5111 0.0010; 0.9851 0.7497 0.7596; 0.2366 0.0084 0.2460; 0.2248 0.0130 0.7551; 0.2609 0.2385 0.9953; 0.2309 0.5033 0.7454; 0.2664 0.7417 0.9970; 0.5121 0.0067 0.9932; 0.5136 0.0043 0.4947; 0.4863 0.7312 0.7370; 0.7395 0.0101 0.2391; 0.7254 0.5052 0.2539; 0.7346 0.5088 0.7457; 0.7676 0.7484 0.5068", "Ce": "0.2427 0.4999 0.2624", "O": "0.1337 0.1352 0.1198; 0.1189 0.1522 0.3721; 0.1299 0.1484 0.6249; 0.1006 0.1321 0.8779; 0.0700 0.4043 0.1775; 0.1755 0.4107 0.4506; 0.0578 0.4114 0.6865; 0.1818 0.4077 0.9273; 0.1327 0.6478 0.1280; 0.1171 0.6489 0.3851; 0.1299 0.6432 0.6322; 0.1173 0.6445 0.8782; 0.0667 0.9089 0.1817; 0.1842 0.9203 0.4291; 0.0719 0.9046 0.6656; 0.1797 0.9107 0.9370; 0.3873 0.1041 0.1240; 0.3702 0.1108 0.3737; 0.3817 0.1038 0.6225; 0.3602 0.1075 0.8723; 0.3170 0.3287 0.1749; 0.4233 0.3650 0.4180; 0.3126 0.3346 0.6800; 0.4313 0.3423 0.9253; 0.3929 0.6094 0.1275; 0.3831 0.6038 0.5863; 0.3676 0.6022 0.8649; 0.3203 0.8389 0.1787; 0.4203 0.8293 0.4242; 0.3141 0.8379 0.6906; 0.4340 0.8371 0.9248; 0.6352 0.1450 0.1212; 0.6174 0.1414 0.3720; 0.6306 0.1429 0.6199; 0.6064 0.1433 0.8708; 0.5669 0.4047 0.1667; 0.6745 0.4054 0.4319; 0.5598 0.4114 0.6717; 0.6805 0.4093 0.9218; 0.6386 0.6471 0.1236; 0.5702 0.6126 0.3675; 0.6334 0.6365 0.6138; 0.6162 0.6461 0.8697; 0.5718 0.9115 0.1715; 0.6728 0.8972 0.4145; 0.5659 0.9031 0.6704; 0.6834 0.9114 0.9256; 0.8916 0.0975 0.1071; 0.8673 0.1054 0.3680; 0.8822 0.1038 0.6187; 0.8462 0.1247 0.8597; 0.8143 0.3364 0.1796; 0.9289 0.3432 0.4248; 0.8143 0.3419 0.6713; 0.9301 0.3449 0.9295; 0.8855 0.6042 0.1300; 0.8562 0.6104 0.3802; 0.8846 0.6111 0.6312; 0.8649 0.6138 0.8786; 0.8187 0.8377 0.1807; 0.9335 0.8452 0.4295; 0.8169 0.8444 0.6813; 0.9372 0.8577 0.9354"}}, "notes_on_the_results": {"doubts": ["The cell that is listed as tetragonal is so only on average. It has distorted with the cell's own period, and only 55% of the Hf and Zr that could have eight bonds keep them. An undistorted tetragonal phase would lie higher."]}, "run_times": ["one phase's search with PET-MAD, and its r²SCAN+rVV10 relaxations in our DFT code, 20 runs (95 atoms): 389 to 2,957 s each on 8 vCPUs (AMD EPYC, AMD EPYC 9755, Intel Xeon).", "tighter r²SCAN+rVV10 relaxations of the phases in our DFT code, 12 runs (95 atoms): 53 to 172 s each on 8 vCPUs (AMD EPYC, Intel Xeon).", "r²SCAN+rVV10 single points in our DFT code, with a search for lower electronic states and Bader charges (95 atoms): 2,269 s on 8 vCPUs (Intel Xeon).", "the phases, bands and saddle relaxed again in r²SCAN, in our DFT code, with steps from PET-MAD (95 atoms): 4,090 s on 8 vCPUs (Intel Xeon).", "tighter r²SCAN relaxations of the phases in our DFT code (95 atoms): 257 s on 8 vCPUs (AMD EPYC).", "r²SCAN single points in our DFT code, with a search for lower electronic states (95 atoms): 1,104 s on 8 vCPUs (Intel Xeon).", "the phases, bands and saddle relaxed again in PBEsol, in our DFT code, with steps from PET-MAD (95 atoms): 1,370 s on 8 vCPUs (Intel Xeon).", "tighter PBEsol relaxations of the phases in our DFT code (95 atoms): 355 s on 8 vCPUs (Intel Xeon).", "PBEsol single points in our DFT code, with a search for lower electronic states (95 atoms): 563 s on 8 vCPUs (Intel Xeon).", "the phases, bands and saddle relaxed again in LDA, in our DFT code, with steps from PET-MAD (95 atoms): 3,070 s on 8 vCPUs (Intel Xeon).", "tighter LDA relaxations of the phases in our DFT code (95 atoms): 232 s on 8 vCPUs (Intel Xeon).", "LDA single points in our DFT code, with a search for lower electronic states (95 atoms): 1,861 s on 8 vCPUs (Intel Xeon).", "HSE06 single points in our DFT code, with a search for lower electronic states (95 atoms): 2,625 s on 16 vCPUs (AMD EPYC).", "r²SCAN+rVV10 single points in our DFT code, with a search for lower electronic states, 2 runs (95 atoms): 310 to 613 s each on 8 vCPUs (Intel Xeon)."]}